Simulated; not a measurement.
{"formula": "K2BaNpTe4", "space_group": "P2/m", "property": "effective masses", "method": {"name": "r²SCAN+rVV10 without spin–orbit coupling or phonons, as the bare bands' conductivity masses, averaged over each edge's carriers at 300 K", "program": "The DFT code and BoltzTraP2 26.3.1", "known_error": "We have no test on magnets or on bands as narrow as its electrons', whose masses depend strongly on the functional, and whose real carriers often hop as small polarons."}, "notes": ["A carrier's mass is the harmonic mean over directions.", "The distance to the next band is the least at one k-point, among the states within 0.1 eV of the edge.", "The moments are held in their order, which a real crystal may have lost at 300 K. Another order, even of nearly the same energy, can halve or double a heavy mass.", "Values are capped at 50 mₑ. A heavier mass is only rough, and the interpolation's noise can make it far too light.", "In reality an actinide's 5f bands are much changed by spin–orbit coupling and by correlation, which are left out, so the figures for any edge that is made of them are only a rough guide.", "The remaining notes are on the crystal's structure and ground state.", "A partly filled 5f shell has several states in r²SCAN, and a calculation can end in one that is up to 0.1 eV per atom above the lowest, with another gap and another ranking of the magnetic orders.", "The ground state's moments on neptunium are the spins alone, without the orbital moments that spin–orbit coupling brings. The real moments on neptunium, and their order, may be quite different, or they may vanish.", "r²SCAN+rVV10 can choose the wrong magnetic order, or give one to a crystal that really has none."], "caution": "Some of these results are doubtful; see the notes after them.", "structure": {"cell": {"a": 8.407, "b": 4.682, "c": 8.406, "beta": 108.12}, "sites": [["K", "1a", 0, 0, 0], ["K", "1e", 0.5, 0.5, 0], ["Ba", "1f", 0, 0.5, 0.5], ["Np", "1g", 0.5, 0, 0.5], ["Te", "2m", 0.2749, 0, 0.722], ["Te", "2n", 0.2866, 0.5, 0.2876]], "relaxed_in": "r²SCAN+rVV10", "starting_structure": "a calculated one from the Alexandria database"}, "values": {"electron_mass_mₑ": 5.9, "electron_masses_by_direction_mₑ": {"along b": 2.5, "along a": 9.1, "normal to the ab plane": "over 50"}, "electron_density_of_states_mass_mₑ": 8.6, "effective_density_of_conduction_states_at_300_K_per_cm3": 6.3e+20, "distance_to_the_next_conduction_band_of_its_spin_eV": 0.0, "hole_mass_mₑ": 1.1, "hole_masses_by_direction_mₑ": {"along a": 0.44, "along b": 2.9, "normal to the ab plane": 39}, "hole_density_of_states_mass_mₑ": 1.8, "effective_density_of_valence_states_at_300_K_per_cm3": 6.2e+19, "distance_to_the_next_valence_band_of_its_spin_eV": 0.13}, "ground_state": {"method": "r²SCAN+rVV10", "program": "dft", "energy_above_hull_meV_per_atom": 65, "magnetic_order": "antiferromagnetic"}, "notes_on_the_results": {"notes": ["Electrons: 2.54 mₑ along b, 9.14 along a and 300 normal to the ab plane, with a harmonic mean of 5.93. Their density-of-states mass, with all bands and valleys, is 8.61 mₑ. Two bands of one spin meet at the edge, to within 5 meV.", "The gap of these bands, 0.45 eV, is well under HSE06's, 1.01, so their edges may be other states than the real ones, or have other shapes.", "The magnetic cell is twice as large as the crystal's primitive cell. That folds the bands, so the next band can be the same one, brought from another wavevector.", "A check of the slopes at some points suggests that the interpolation makes the electrons about 13% too heavy.", "The remaining notes are on the crystal's structure and ground state.", "In r²SCAN+rVV10, a gap as narrow as this crystal's is often half the real one, or less."]}, "run_times": {"this_property": ["r²SCAN+rVV10 single point with band energies, 6 runs (16 atoms, 70 k-points, spin-polarised): from 3.0 min (bands at 30 k-points) to 10 min (bands at 263 k-points) on 16 vCPUs, summing to 38 min.", "BoltzTraP2, band interpolation and Boltzmann transport (16 atoms, 16 bands, 652 irreducible k-points): 16 s on 4 vCPUs (AMD EPYC).", "Together these used 10 vCPU-hours."]}}